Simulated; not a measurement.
{"conductor": "Al (fcc)", "boundary": "Σ9 (110) twist boundary", "disorientation_deg": 38.9, "series": ["The resistance of grain boundaries in Al (fcc): twist on (110)", "The resistance of the Σ9 (110) twist boundary in cubic conductors"], "method": "Landauer transmission at zero bias between two semi-infinite perfect crystals, from plane-wave PAW DFT in our DFT code, in r²SCAN, PBEsol and LAK (the meta-GGA of Lebeda, Aschebrock and Kümmel), all on one structure. The junction's potential comes from a slab of 328 atoms, with about 15 Å or more of each crystal, k-points that span 38 Å or more, a Gaussian smearing of 0.1 eV and no search for lower electronic states. Each crystal's potential comes from a bulk run of its own. The plane waves fade out smoothly around 300 eV in r²SCAN, 300 eV in PBEsol and 570 eV in LAK. The conductance per area, G, is averaged over the electrons' energies at 300 K, with the atoms at rest, and is summed over 539 inequivalent k-points in r²SCAN, which the program refined. With G₁ and G₂ the perfect crystals' ballistic conductances, the specific resistance is 1/G − (1/G₁ + 1/G₂)/2, a formula that takes the arriving electrons' directions to be randomised. 1 fΩ m² is 10⁻¹⁵ Ω m². In r²SCAN, PBEsol and LAK we left out the program's second self-consistent run, at 300 K and on refined k-points.", "structure_found_by": "The clean boundary is flat, ordered and at 0 K. 3,943 trials on interatomic potentials, ranked by the learned potential PET-MAD, proposed its forms. r²SCAN relaxed the best in a periodic bicrystal, whose boundaries are about 15 Å apart, and this is the lowest that ended soundly, or the simplest that ties with it. It was then set between two perfect crystals at r²SCAN's lattice, which were held at the offset of that bicrystal's grains, and r²SCAN relaxed the 21 Å between them again, in a slab with about 7 Å or more of each.", "tests": "On 15 ordered grain boundaries in 11 conductors, 25 Å of each crystal in the slab changed the resistance by at most 0.5%. Relaxing a region about 10 Å thicker around each of those boundaries changed its resistance by at most 2%. As a second code, SIESTA with TBtrans repeated 200 of our smaller ordered boundaries in PBEsol, on the same structures and by the same formula. Of those, 95 had a guest, and 183 were drawn at random. It gave no result on 2 more. Our DFT code's whole resistance differed from SIESTA's by a median 1.3%, and by at most 20%.", "lab_check": "This method missed its lab check. As a share of what measured polycrystals show for each boundary crossed, which is itself uncertain by up to twofold, the median resistance of clean coincidence boundaries was about 90% in Al, 20% in Cu and 20% in Ni. Against less certain measurements it was about 50% in Au and 80% in Mo. Aluminium's coherent twin resisted 9 times as much as in its one measurement, in each of two programs. Earlier studies by this method missed too, as real boundaries in bulk metals resisted more than the calculated ones.", "results": {"r²SCAN": {"specific_resistance_fOhm_m2": 0.481, "conductance_per_fOhm_m2": 0.8247, "perfect_crystal's_ballistic_conductance_per_fOhm_m2": 1.37, "percent_of_channels_reflected": 39.7, "percent_that_must_reflect_for_want_of_a_channel_at_the_same_wavevector_of_this_cell": 7.0, "program's_estimate_of_the_k_sum's_error_in_the_conductance_percent": 0.7}, "PBEsol": {"specific_resistance_fOhm_m2": 0.427, "conductance_per_fOhm_m2": 0.8965, "perfect_crystal's_ballistic_conductance_per_fOhm_m2": 1.45, "percent_of_channels_reflected": 38.3, "percent_that_must_reflect_for_want_of_a_channel_at_the_same_wavevector_of_this_cell": 7.0, "program's_estimate_of_the_k_sum's_error_in_the_conductance_percent": 0.7}, "LAK": {"specific_resistance_fOhm_m2": 0.492, "conductance_per_fOhm_m2": 0.8064, "perfect_crystal's_ballistic_conductance_per_fOhm_m2": 1.34, "percent_of_channels_reflected": 39.7, "percent_that_must_reflect_for_want_of_a_channel_at_the_same_wavevector_of_this_cell": 7.0, "program's_estimate_of_the_k_sum's_error_in_the_conductance_percent": 0.7}}, "range_across_methods_as_percent_of_their_mean": 14.0, "resistivity_that_one_such_boundary_across_a_line_every_10_nm_would_add_uOhm_cm": {"r²SCAN": 4.81, "PBEsol": 4.27, "LAK": 4.92}, "copper_calculated_likewise": {"boundary": "Σ9 (110) twist boundary", "specific_resistance_fOhm_m2": {"r²SCAN": 0.239, "PBEsol": 0.238, "LAK": 0.245}, "this_boundary's_over_that": {"r²SCAN": 2.0, "PBEsol": 1.8, "LAK": 2.0}}, "the_boundary": {"about": "In r²SCAN, for the clean boundary in the periodic bicrystal. A bond joins atoms within 3.41 Å. An atom is disturbed if its neighbours lie, as a root mean square, over a tenth of the shortest bond from their places in either grain.", "lattice_constants_A": [3.995, 3.995, 3.995], "energy_J_m2": 0.739, "excess_volume_A3_per_A2": 0.43, "repeat's_area_A2": 101.6, "the_boundary's_plane_is": "no mirror or glide plane", "disturbed_atoms_per_nm2": 29.5, "net_bonds_missing_per_nm2": 17.7, "shortest_distances_A": {"bicrystal": {"Al–Al": 2.57}, "bulk": {"Al–Al": 2.82}}}, "its_electrons": {"method": "r²SCAN", "percent_reflected_at_0.15_eV_below_the_Fermi_level_at_it_and_0.15_eV_above": [38, 40, 39]}, "structure": {"repeat_in_the_plane_A": [[8.4739, 0.0, 0.0], [0.0, 11.984, 0.0]], "lower_crystal": {"fills_the_heights_below_A": 4.767, "vectors_A": [[-0.9415, -2.6631, 0.0], [3.7662, -1.3316, 0.0], [-1.4123, 1.9973, 1.4123]], "atoms_A": [["Al", 5.414, 6.325, 6.886]]}, "atoms_between_A": [["Al", 6.827, 4.33, 5.484], ["Al", 2.12, 2.997, 5.484], ["Al", 5.887, 1.662, 5.484], ["Al", 1.179, 0.329, 5.484], ["Al", 4.945, 10.983, 5.483], ["Al", 0.236, 9.653, 5.489], ["Al", 4.003, 8.322, 5.491], ["Al", 7.771, 6.99, 5.489], ["Al", 3.062, 5.66, 5.483], ["Al", 5.419, 6.329, 6.902], ["Al", 0.707, 4.995, 6.895], ["Al", 4.475, 3.662, 6.894], ["Al", 8.242, 2.329, 6.891], ["Al", 3.535, 0.996, 6.894], ["Al", 7.303, 11.646, 6.895], ["Al", 2.591, 10.313, 6.902], ["Al", 6.358, 8.985, 6.904], ["Al", 1.653, 7.657, 6.905], ["Al", 3.065, 5.663, 8.291], ["Al", 6.829, 4.327, 8.299], ["Al", 2.126, 2.993, 8.301], ["Al", 4.949, 10.978, 8.291], ["Al", 5.888, 1.664, 8.301], ["Al", 1.185, 0.329, 8.299], ["Al", 7.778, 6.995, 8.315], ["Al", 0.236, 9.646, 8.315], ["Al", 4.007, 8.32, 8.329], ["Al", 0.71, 4.993, 9.695], ["Al", 7.308, 11.645, 9.696], ["Al", 8.246, 2.328, 9.706], ["Al", 4.474, 3.66, 9.712], ["Al", 3.543, 0.996, 9.712], ["Al", 5.424, 6.333, 9.712], ["Al", 2.593, 10.307, 9.712], ["Al", 1.658, 7.662, 9.745], ["Al", 6.36, 8.977, 9.745], ["Al", 3.068, 5.671, 11.077], ["Al", 4.953, 10.967, 11.078], ["Al", 6.819, 4.329, 11.105], ["Al", 1.202, 0.324, 11.105], ["Al", 2.131, 2.993, 11.12], ["Al", 5.89, 1.661, 11.12], ["Al", 7.79, 6.994, 11.156], ["Al", 0.232, 9.644, 11.157], ["Al", 4.011, 8.319, 11.208], ["Al", 0.691, 4.986, 12.479], ["Al", 7.336, 11.651, 12.48], ["Al", 8.249, 2.325, 12.54], ["Al", 2.572, 10.305, 12.544], ["Al", 5.452, 6.331, 12.543], ["Al", 4.48, 3.686, 12.559], ["Al", 3.544, 0.967, 12.558], ["Al", 6.38, 8.94, 12.634], ["Al", 1.646, 7.697, 12.635], ["Al", 2.986, 5.664, 13.788], ["Al", 5.044, 10.975, 13.788], ["Al", 6.915, 4.251, 13.939], ["Al", 1.118, 0.396, 13.944], ["Al", 5.827, 1.781, 13.954], ["Al", 2.196, 2.871, 13.953], ["Al", 7.788, 6.976, 14.116], ["Al", 0.238, 9.657, 14.126], ["Al", 4.018, 8.315, 14.366], ["Al", 2.892, 10.804, 15.186], ["Al", 5.146, 5.818, 15.186], ["Al", 7.127, 11.819, 15.182], ["Al", 0.907, 4.822, 15.183], ["Al", 8.27, 2.318, 16.002], ["Al", 3.567, 3.648, 16.244], ["Al", 4.491, 0.967, 16.25], ["Al", 1.606, 8.847, 16.412], ["Al", 6.45, 7.757, 16.418], ["Al", 5.366, 10.229, 16.423], ["Al", 2.689, 6.374, 16.431], ["Al", 0.812, 11.637, 16.58], ["Al", 7.227, 4.965, 16.58], ["Al", 2.159, 1.685, 17.732], ["Al", 5.899, 2.928, 17.736], ["Al", 0.26, 6.938, 17.808], ["Al", 7.798, 9.658, 17.813], ["Al", 1.232, 4.294, 17.823], ["Al", 4.03, 8.3, 17.829], ["Al", 6.825, 0.32, 17.828], ["Al", 3.113, 10.959, 17.888], ["Al", 4.941, 5.64, 17.891], ["Al", 8.268, 2.306, 19.16], ["Al", 3.572, 3.631, 19.211], ["Al", 4.488, 0.981, 19.213], ["Al", 1.673, 8.964, 19.248], ["Al", 6.388, 7.631, 19.249], ["Al", 5.459, 10.3, 19.263], ["Al", 2.601, 6.296, 19.264], ["Al", 0.737, 11.642, 19.291], ["Al", 7.326, 4.954, 19.291], ["Al", 2.146, 1.647, 20.624], ["Al", 5.919, 2.962, 20.624], ["Al", 7.804, 9.629, 20.657], ["Al", 6.854, 0.318, 20.657], ["Al", 1.211, 4.292, 20.655], ["Al", 0.261, 6.965, 20.657], ["Al", 4.033, 8.297, 20.662], ["Al", 3.094, 10.962, 20.673], ["Al", 4.971, 5.63, 20.673], ["Al", 8.272, 2.304, 22.039], ["Al", 4.5, 0.978, 22.054], ["Al", 3.569, 3.629, 22.053], ["Al", 1.679, 8.96, 22.068], ["Al", 5.45, 10.294, 22.069], ["Al", 0.74, 11.63, 22.078], ["Al", 6.39, 7.631, 22.068], ["Al", 2.619, 6.296, 22.069], ["Al", 7.33, 4.961, 22.077], ["Al", 4.976, 5.628, 23.473], ["Al", 0.27, 6.961, 23.474], ["Al", 4.036, 8.294, 23.478], ["Al", 7.803, 9.627, 23.475], ["Al", 3.097, 10.961, 23.473], ["Al", 6.859, 0.31, 23.467], ["Al", 2.152, 1.638, 23.464], ["Al", 5.921, 2.967, 23.464], ["Al", 1.214, 4.294, 23.467], ["Al", 2.625, 6.292, 24.885], ["Al", 6.392, 7.626, 24.885], ["Al", 1.685, 8.96, 24.885], ["Al", 5.452, 10.294, 24.885], ["Al", 0.743, 11.624, 24.885], ["Al", 4.508, 0.97, 24.88], ["Al", 8.275, 2.301, 24.878], ["Al", 3.569, 3.633, 24.88], ["Al", 7.334, 4.962, 24.885]], "upper_crystal": {"fills_the_heights_above_A": 25.601, "vectors_A": [[0.9415, -2.6631, 0.0], [3.7662, 1.3316, 0.0], [-2.3539, 0.6658, 1.4123]], "atoms_A": [["Al", -1.138, 4.963, 22.07]]}}, "run_times": ["r²SCAN relaxation between two leads, in our DFT code (220 atoms): 425 s on 32 vCPUs (Intel Xeon).", "r²SCAN transmission in our DFT code (328 atoms): 341 s on one H100.", "PBEsol transmission in our DFT code (328 atoms): 324 s on one H100.", "LAK transmission in our DFT code (328 atoms): 521 s on one H100."]}